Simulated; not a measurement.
{"formula": "ZrNi3", "space_group": "P6_3/mmc", "property": "barrier to an atom's migration", "of": {"atom": "Ni", "mechanism": "interstitial", "path": "the easiest that leads in all three directions"}, "method": {"name": "r²SCAN in a supercell, on paths from nudged elastic bands in the learned potential PET-MAD", "program": "The DFT code, with UPET 0.3.1 and ASE 3.30 for the paths", "known_error": ""}, "notes": ["The barrier is the least energy, above the lowest form of one isolated interstitial, at which the hops that were found join into one network in three directions. The energy to make the interstitial, its binding to other defects, and zero-point motion are left out.", "The supercell has 48 atoms and repeats every 8.5 Å, with the crystal's lattice held. The interstitial is neutral, since the crystal is a metal.", "The potential's own figures, the hops' lengths and the size corrections come from structures that the learned potential PET-MAD relaxed and DFT didn't. The potential was trained on r²SCAN.", "Each energy has its own size correction, for the strain between the defect and its periodic copies, which the potential finds in a cell of 288 atoms.", "The search follows a limited number of forms and hops, and can miss a lower path.", "Fixed settings of the search for hops, unless a run says otherwise: BFGS relaxes the defect's forms to 0.015 eV/Å or for 150 steps, whichever comes first. Each hop is first relaxed halfway along, in up to 5 of the roomiest ways past the atoms in between. Only hops that may bear on a barrier, and a few more, get a band, by one of those ways. Another way gets one only if its middle lies below that band's top, so a lower way can be missed. A band starts with 5 to 9 images between its ends, and has springs of 1 eV/Å² and the improved tangent. FIRE moves it to 0.3 eV/Å or for 25 steps, and then, with its top image climbing and looser limits for the others, to 0.04 eV/Å or for 80 steps. A band that passes a resting place is split there. A top image that hasn't settled is then moved on its own, by BFGS. A hop is given up if its ends relax to other places, if over 0.12 eV/Å is left on its top image, or if an atom jumps over 2.2 Å between images. In a larger cell BFGS relaxes each form and saddle to 0.01 eV/Å or for 110 steps, with a saddle kept from moving along its unstable mode, or along its band if none is found. It counts as lost there if its fastest atom's distance to one of its 4 nearest neighbours changes by over 0.3 Å. Any band still running 120 minutes into the search is stopped, and so is any relaxation at 180 minutes.", "Fixed settings of the denser bands in PET-MAD: up to 12 hops that still have no saddle, and may decide the easiest path or the barrier that was asked for, get such bands from two starts, and keep the lower. Those have 7 to 35 images between their ends, whatever number the run has set, and springs of 5 eV/Å². FIRE moves them whole for up to 250 steps, and only then do their top images climb, by BFGS. They are given up 220 minutes into the search, and in this potential the search's other two limits on time are 180 minutes longer than usual.", "Fixed settings of DFT's correction of a hop: it takes up to 10 quasi-Newton steps, which start from the potential's force constants and move no atom over 0.2 Å. They end once the next is predicted to change the energy by under 0.02 eV, or 0.06 after the last that is allowed, and that change is added. A saddle whose first forces reach 0.15 eV/Å (rms) is also tested by a step off it, if any step is left."], "caution": "Some of these results are doubtful; see the notes after them.", "values": {"barrier_in_all_three_directions_eV": 0.39, "hops_calculated_in_DFT": [{"between": "form A and form B", "atoms_move_by_Å": [1.63, 1.45], "saddle_above_the_lowest_form_eV": 0.34}, {"between": "form A and form A", "length_Å": 1.44, "direction": "along c", "saddle_above_the_lowest_form_eV": 0.39}], "energy_above_the_lowest_form_eV": {"form A": 0.0, "form B": 0.16}, "neighbours_of_the_moving_atom": {"at_the_limiting_saddle": "6 Ni at 2.11 to 2.29 Å and 3 Zr at 2.77 to 3.23 Å", "nearest_other_atom_there": "Zr at 3.24 Å", "nearest_Ni_there_had_they_not_moved": "1.48 to 2.13 Å"}, "size_correction_in_the_barrier_eV": -0.06, "by_the_learned_potential_alone": {"barrier_in_all_three_directions_eV": 0.3, "energies_along_the_limiting_hop_without_size_correction_eV": [0.0, 0.1, 0.28, 0.37, 0.28, 0.1, 0.0], "limiting_hop_bows_by_Å": 0.3}}, "structure": {"cell": {"a": 5.269, "c": 4.267}, "sites": [["Zr", "2c", "1/3", "2/3", 0.25], ["Ni", "6h", 0.8448, 0.6896, 0.25]], "relaxed_in": "r²SCAN", "starting_structure": "a measured one from the Crystallography Open Database"}, "ground_state": {"method": "r²SCAN", "program": "dft", "energy_above_hull_meV_per_atom": 0, "magnetic_order": "none"}, "notes_on_the_results": {"notes": ["As the potential relaxes it, without DFT, the interstitial can rest in several forms. Form A is at (0.00, 0.00, 0.17), with 6 Ni at 2.11 to 2.39 Å, 3 more Ni at 2.80 Å and 3 Zr at 3.00 Å. Form B, which is 0.30 eV higher, is at (0.67, 0.33, 0.21), with 3 Ni at 2.13 Å and 2 Zr at 2.27 to 2.42 Å.", "As the potential relaxes it, form A has equivalent places 0.7 Å apart, which the search counts as one. No saddle was sought for the step between them, so if the path needs that step, the barrier may be higher.", "On the potential's interstitial and saddle, r²SCAN found forces of 0.14 eV/Å (rms). Relaxing them in r²SCAN moved atoms by up to 0.14 Å. That took 1 step for the interstitial and 2 steps for the saddle.", "The easiest path, which crosses the crystal in the ab plane, takes 0.34 eV, by a calculation that rests partly on structures which only the potential relaxed.", "In the supercell the potential has 0.37 eV for the saddle that limits its own easiest path, and on the same structures, with no atom moved, a second potential, PET-OMat, has 0.37 eV."]}, "run_times": {"this_property": ["The learned potential PET-MAD, relaxations and nudged elastic bands for an interstitial's hops, then single points of the smaller cell in PET-OMat (49 atoms, at least 3 paths, minima and saddles relaxed again with 289 atoms): 3.3 min on 16 vCPUs (Intel Xeon).", "The learned potential PET-MAD, finite-difference Hessian to precondition DFT's steps, 4 runs (49 atoms): 36 to 48 s each on 4 vCPUs (AMD EPYC), summing to 2.8 min.", "r²SCAN single point, 15 runs (49 atoms, 5×5×5 k-mesh): 51 s to 3.5 min each on 16 vCPUs (AMD EPYC), summing to 28 min.", "Together these used 8.4 vCPU-hours."]}}